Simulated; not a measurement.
{"formula": "Ti3Ni4Zn", "space_group": "R-3m", "property": "relaxed structure and formation energy", "method": {"name": "r²SCAN", "program": "dft", "known_error": "On alloys and other crystals with few anions or none in our tests, it missed measured formation enthalpies by 0.05 eV per atom and volumes by 1.5% on average. Its competing phases and elements may have used any of our builds. Put on one zero, their energies agreed within 0.13 meV per atom in nine of ten, but about one magnetic run in fifty ended in another state."}, "notes": ["A learned potential took the relaxation's first steps, and DFT finished it. No distortion of lower symmetry was looked for, except any that an order of spins or orbitals brings, so the crystal may be unstable against one.", "The hull is built from a list of measured and predicted phases of these elements, in the same method. Most of those were relaxed by a learned potential and then loosely by DFT, which in a few left the potential's cell as it was.", "In our tests the cohesive energies of 22 transition metals missed by 0.4 eV per atom on average, and a compound carries its elements' errors in proportion.", "The states at the Fermi level are averaged over about 0.1 eV.", "A label such as Ti1 counts that element's sites, in the structure's order.", "The formation energy is relative to ω-Ti (lower in r²SCAN than its usual form), ferromagnetic fcc Ni and hcp Zn.", "Our list of phases has no other structure of this formula, so none was compared."], "values": {"formation_energy_eV_per_atom": -0.38, "energy_above_hull_meV_per_atom": 30, "cohesive_energy_eV_per_atom": 4.65, "band_gap_eV": 0.0, "states_at_fermi_level_per_eV_per_atom": 0.81, "unenhanced_sommerfeld_coefficient_mJ_per_K2_per_mol_of_atoms": 1.92, "density_g_per_cm3": 7.13, "volume_Å3_per_atom": 12.91, "magnetic_order": "none", "dimensions_of_bonding": 3, "is_polar": false, "nearest_neighbours_Å": {"Ti–Ni": 2.48, "Ni–Zn": 2.59}, "neighbours": {"Ti1": "8 Ni (2 at 2.48 and 6 at 2.51 Å) and 6 Ti at 3.03 Å", "Ti2": "8 Ni (3 at 2.49, 2 at 2.54 and 3 at 2.66 Å), 3 Zn at 2.89 Å and 3 Ti at 3.03 Å", "Ni1": "5 Ti (1 at 2.48, 3 at 2.49 and 1 at 2.54 Å), 3 Zn at 2.59 Å and 6 Ni (3 at 2.99 and 3 at 3.07 Å)", "Ni2": "7 Ti (3 at 2.51, 1 at 2.54 and 3 at 2.66 Å), 1 Zn at 2.72 Å and 6 Ni (3 at 2.79 and 3 at 2.99 Å)", "Zn": "8 Ni (6 at 2.59 and 2 at 2.72 Å) and 6 Ti at 2.89 Å"}, "lowest_mixture_of_other_formulas": [{"formula": "TiNi", "space_group": "Cmcm", "share_of_atoms": 0.375, "formation_energy_eV_per_atom": -0.4, "structure_is_from": "the Materials Project"}, {"formula": "TiNiZn", "space_group": "Cmcm", "share_of_atoms": 0.375, "formation_energy_eV_per_atom": -0.384, "structure_is_from": "Alexandria"}, {"formula": "TiNi3", "space_group": "P6_3/mmc", "share_of_atoms": 0.25, "formation_energy_eV_per_atom": -0.465, "structure_is_from": "the Materials Project"}], "energy_above_that_mixture_meV_per_atom": 30}, "structure": {"cell": {"a": 4.17, "c": 20.576}, "sites": [["Ti", "3a", 0, 0, 0], ["Ti", "6c", 0, 0, 0.2442], ["Ni", "6c", 0, 0, 0.1205], ["Ni", "6c", 0, 0, 0.3676], ["Zn", "3b", 0, 0, 0.5]], "relaxed_in": "r²SCAN", "before_relaxation": {"source": "a calculated one from the Alexandria database", "space_group": "R-3m", "cell": {"a": 4.208, "c": 20.776}, "sites": [["Ti", "3a", 0, 0, 0], ["Ti", "6c", 0, 0, 0.2443], ["Ni", "6c", 0, 0, 0.1203], ["Ni", "6c", 0, 0, 0.3673], ["Zn", "3b", 0, 0, 0.5]]}}, "notes_on_the_results": {"notes": ["The relaxed crystal is itself among the listed phases, one from Alexandria.", "No state is clearly lower than this one, of those found from 14 collinear starts."]}, "run_times": {"relaxation_and_ground_state": ["The learned potential PET-OMat, first guess at the structure, which DFT may not use (8 atoms): 10 s on 4 vCPUs (AMD EPYC).", "r²SCAN single point, 23 runs: from 7 s (8 atoms, 338 k-points, light settings) to 86 s (16 atoms, 196 k-points, spin-polarised, light settings) on 4 vCPUs, summing to 10 min.", "r²SCAN single point (8 atoms, 338 k-points, spin-polarised, light settings): 10 s on 16 vCPUs (AMD EPYC).", "r²SCAN single point (16 atoms, 169 k-points, spin-polarised, light settings): 3 s on one H100 GPU.", "r²SCAN relaxation (8 atoms, 392 k-points, 6 steps): 9 s on 4 vCPUs (AMD EPYC 9R45).", "r²SCAN single point with band energies (8 atoms, 500 k-points, bands at 213 k-points): 22 s on 4 vCPUs (Intel Xeon 6975P-C).", "Together these used 46 vCPU-minutes and 3 s of an H100."]}}